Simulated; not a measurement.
{"formula": "MgMnPd6", "space_group": "P4/mmm", "property": "magnetic ground state among collinear orders", "method": {"name": "r²SCAN", "program": "dft", "known_error": "On metals of V to Ni other than oxides and halides in our tests, it told rightly whether a magnet has a net moment or is an antiferromagnet in 82 of 96, made strong magnets' net moments 14% too large on average, and gave moments to 13 of 22 that have no magnetic order. Its competing phases and elements may have used any of our builds. Put on one zero, their energies agreed within 0.13 meV per atom in nine of ten, but about one magnetic run in fifty ended in another state."}, "notes": ["The moments are spins alone, and a site's is that within a sphere whose radius is about 0.4 of its atom's shortest bond.", "A label such as Pd2 counts that element's sites, in the structure's order.", "Plain r²SCAN's moments in the antiferromagnetic metals that we tested were about right where the measured ones are large, but 1 to 2 μB too high where those are about 2 μB or less. Plain r²SCAN also gives moments, small or large, to many metals that have no magnetic order."], "caution": "Some of these results are doubtful; see the notes after them.", "structure": {"cell": {"a": 3.914, "c": 7.843}, "sites": [["Mg", "1a", 0, 0, 0], ["Mn", "1b", 0, 0, 0.5], ["Pd", "1c", 0.5, 0.5, 0], ["Pd", "1d", 0.5, 0.5, 0.5], ["Pd", "4i", 0, 0.5, 0.253]], "relaxed_in": "r²SCAN", "starting_structure": "a calculated one from the Alexandria database"}, "values": {"magnetic_order": "antiferromagnetic", "kind_of_order_is_decided_in_this_method": true, "net_moment_μB_per_formula_unit": 0.0, "site_moments_μB": {"Mn": [4.16, -4.16], "Pd2": [0.19, -0.19], "Pd3": [0.1, -0.1]}, "list_of_orders": [{"order": "the ground state's order (spins opposed in none of the Mn–Mn pairs at 3.91 Å and all at 7.84 Å)", "energy_meV_per_magnetic_atom": -35}, {"order": "parallel spins", "energy_meV_per_magnetic_atom": 0}, {"order": "spins opposed in half of the Mn–Mn pairs at 3.91 Å and all at 7.84 Å", "energy_meV_per_magnetic_atom": 5.4}, {"order": "spins opposed in half of the Mn–Mn pairs at 3.91 Å and none at 7.84 Å", "energy_meV_per_magnetic_atom": 20}, {"order": "spins opposed in all of the Mn–Mn pairs at 3.91 Å and all at 7.84 Å", "energy_meV_per_magnetic_atom": 35}]}, "ground_state": {"method": "r²SCAN", "program": "dft", "energy_above_hull_meV_per_atom": 5}, "notes_on_the_results": {"notes": ["By their coarse meshes of k-points, the list's energies can be several meV off.", "Spins are parallel out to 7.83 Å, and opposed in all of the Mn–Mn pairs at 7.84 Å and in half at 8.76 Å. The spins form alternating (001) layers, 7.8 Å apart.", "This is the lowest state found from six collinear starts. The list's distances and energies, per Mn, are from rougher runs with fewer k-points, on the structure relaxed from parallel spins. With the full k-points, and relaxed only where that promised a gain, this state lies 32 meV per Mn below parallel spins. Relaxing this order promised next to no gain, so its structure is the one to which the parallel start relaxed. The list leaves out further states, from +47 up."]}}